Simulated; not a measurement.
{"formula": "KNpSnCl6", "space_group": "P-31c", "property": "relaxed structure and formation energy", "method": {"name": "r²SCAN+U (U = 1 eV on Np)", "program": "dft", "known_error": "On 18 oxides and halides of Np and Pu in our tests, each left out of the fit of its elements' energies, it missed measured formation enthalpies by 0.04 eV per atom on average, but, partly against estimated enthalpies, it put some halides 0.05 to 0.27 too low."}, "notes": ["A learned potential took the relaxation's first steps, and DFT finished it. No distortion of lower symmetry was looked for, except any that an order of spins or orbitals brings, so the crystal may be unstable against one.", "The values with spin–orbit coupling rest on a further run, with no atom moved and the spins started along c. All the others leave it out.", "The hull is built from a list of measured and predicted phases of these elements, in the same method. Most of those were relaxed by a learned potential and then loosely by DFT, which in a few left the potential's cell as it was.", "The energies of the metals with a U, and of O₂, F₂ and Cl₂, each have a shift that is fitted to measured formation enthalpies.", "In our tests on halides, partly against estimated enthalpies, the method favoured trivalent Np too much, by up to 0.25 eV per atom, which bears on the energy above the hull.", "The formation energy is relative to bcc K, Np's fitted energy, grey Sn and Cl₂'s fitted energy.", "Our list of phases has no other structure of this formula, so none was compared.", "The moments on neptunium are the spins alone, without the orbital moment, which opposes the spin and is usually as large or larger. The real moments on neptunium, and their order, may be quite different, or they may vanish.", "Neptunium has no stable isotope, so this crystal is radioactive.", "The formation energy isn't corrected for spin–orbit coupling.", "In our tests on NpO₂ and PuO₂, the gap in r²SCAN+U was 0.9 to 1.4 eV too narrow (against the measured gaps in McCleskey et al., J. Appl. Phys. 113, 013515, 2013).", "With spin–orbit coupling a gap in r²SCAN+U is usually too narrow, so it needn't be nearer the real one than the gap without.", "r²SCAN+U can choose the wrong magnetic order, or give one to a crystal that really has none."], "caution": "Some of these results are doubtful; see the notes after them.", "structure": {"cell": {"a": 7.397, "c": 12.854}, "sites": [["K", "2b", 0, 0, 0], ["Np", "2c", "1/3", "2/3", 0.25], ["Sn", "2d", "2/3", "1/3", 0.25], ["Cl", "12i", 0.0079, 0.3633, 0.1339]], "relaxed_in": "r²SCAN+U (U = 1 eV on Np)", "before_relaxation": {"source": "a calculated one from the Alexandria database", "space_group": "P-31c", "cell": {"a": 7.38, "c": 13.337}, "sites": [["K", "2b", 0, 0, 0], ["Np", "2c", "1/3", "2/3", 0.25], ["Sn", "2d", "2/3", "1/3", 0.25], ["Cl", "12i", 0.0127, 0.3689, 0.1362]]}}, "values": {"formation_energy_eV_per_atom": -1.925, "energy_above_hull_meV_per_atom": 61, "band_gap_eV": 2.76, "gap_is_direct": true, "least_direct_gap_eV": 2.76, "density_g_per_cm3": 3.31, "volume_Å3_per_atom": 33.84, "magnetic_order": "ferromagnetic", "kind_of_order_is_decided_in_this_method": false, "net_moment_μB_per_formula_unit": 4.0, "band_gap_with_spin_orbit_eV": 2.61, "dimensions_of_bonding": 3, "is_polar": false, "nearest_neighbours_Å": {"Np–Cl": 2.77, "Sn–Cl": 2.84, "K–Cl": 3.17}, "neighbours": {"K": "6 Cl at 3.17 Å [KCl₆ octahedron, angles 87 to 93°]", "Np": "6 Cl at 2.77 Å [NpCl₆ octahedron, angles 82 to 94°]", "Sn": "6 Cl at 2.84 Å [SnCl₆ octahedron, angles 80 to 95°]", "Cl": "1 Np at 2.77 Å, 1 Sn at 2.84 Å and 1 K at 3.17 Å"}, "lowest_mixture_of_other_formulas": [{"formula": "KSn2Cl5", "space_group": "I4/mcm", "share_of_atoms": 0.444, "formation_energy_eV_per_atom": -1.429, "structure_is_from": "the Materials Project"}, {"formula": "NpCl3", "space_group": "P6_3/m", "share_of_atoms": 0.333, "formation_energy_eV_per_atom": -2.461, "structure_is_from": "the Materials Project"}, {"formula": "K2NpCl5", "space_group": "Pnma", "share_of_atoms": 0.222, "formation_energy_eV_per_atom": -2.386, "structure_is_by_analogy": true}], "energy_above_that_mixture_meV_per_atom": 61}, "notes_on_the_results": {"notes": ["Through its 6 Cl, Np shares edges with 3 Sn. Through its 6 Cl, Sn shares edges with 3 Np. That count leaves out K.", "The magnetic order is undecided, since the lowest states are too close to rank with confidence. The spins lie 7.4 Å or more apart and hardly couple, so they would be paramagnetic at all but the lowest temperatures.", "Occupations of the f shells' natural orbitals, out of 1 for each spin, with U = 1 eV on Np: Np, majority 1.00 × 4, 0.04, 0.02 × 2 and minority 0.04, 0.03 × 2, 0.01 × 3, 0.00. These 5f orbitals are found without spin–orbit coupling, which would mix them, so the real states are combinations of them.", "The electrons with a U may settle in several states, and this is the lowest that a search found in this cell.", "The band gap is direct, at a point near k = (0.61, −0.28, 0.33). Both edges of the gap belong to the majority spin. The valence bands are as high at a point near k = (0.5, −0.22, 0.25), to within 0.01 eV. Here k is in the reciprocal axes of the conventional cell."]}, "run_times": {"relaxation_and_ground_state": ["The learned potential PET-OMat, first guess at the structure, which DFT may not use (18 atoms): 9 s on 4 vCPUs (AMD EPYC).", "r²SCAN+U single point, 7 runs (18 atoms, spin-polarised): from 38 s (12 k-points, light settings) to 3.6 min (32 k-points) on 4 vCPUs (Intel Xeon), summing to 9.6 min.", "r²SCAN+U single point, 6 runs (spin-polarised): from 20 s (36 atoms, 9 k-points, light settings) to 54 s (18 atoms, 75 k-points) on 16 vCPUs (Intel Xeon), summing to 3.8 min.", "r²SCAN+U search for the lowest filling of the orbitals, 2 runs (18 atoms, 2×2×2 k-mesh, spin-polarised, light settings): 44 to 92 s each on 4 vCPUs (Intel Xeon).", "r²SCAN+U relaxation (18 atoms, 32 k-points, spin-polarised, 8 steps): 1.8 min on 16 vCPUs (Intel Xeon).", "r²SCAN+U single point with band energies, 3 runs (18 atoms, spin-polarised): from 29 s (12 k-points, bands at 17 k-points) to 65 s (75 k-points, bands at 35 k-points) on 16 vCPUs (Intel Xeon), summing to 2.5 min.", "r²SCAN+U+SOC single point with band energies, 2 runs (18 atoms, 12 k-points): 6.7 min (bands at 17 k-points) and 17 min (with a search for the band edges over many further k-points) on 16 vCPUs (Intel Xeon).", "Together these used 9.3 vCPU-hours."]}}